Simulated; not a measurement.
{"formula": "Pd5HgAs", "space_group": "P4/mmm", "property": "relaxed structure and formation energy", "method": {"name": "r²SCAN", "program": "dft", "known_error": "On alloys and other crystals with few anions or none in our tests, it missed measured formation enthalpies by 0.05 eV per atom and volumes by 1.5% on average. Its competing phases and elements may have used one too. Put on one zero, their energies agreed within 0.13 meV per atom in nine of ten, but about one magnetic run in fifty ended in another state."}, "notes": ["A learned potential took the relaxation's first steps, and DFT finished it. No distortion of lower symmetry was looked for, except any that an order of spins or orbitals brings, so the crystal may be unstable against one.", "The values with spin–orbit coupling rest on a further run, with no atom moved. All the others leave it out.", "The hull is built from a list of measured and predicted phases of these elements, in the same method. Most of those were relaxed by a learned potential and then loosely by DFT, which in a few left the potential's cell as it was.", "In our tests the cohesive energies of 22 transition metals missed by 0.4 eV per atom on average, and a compound carries its elements' errors in proportion.", "The states at the Fermi level are averaged over about 0.1 eV.", "A label such as Pd1 counts that element's sites, in the structure's order.", "Our list of phases has no other structure of this formula, so none was compared."], "values": {"formation_energy_eV_per_atom": -0.333, "energy_above_hull_meV_per_atom": 0, "cohesive_energy_eV_per_atom": 3.74, "band_gap_eV": 0.0, "states_at_fermi_level_per_eV_per_atom": 0.35, "unenhanced_sommerfeld_coefficient_mJ_per_K2_per_mol_of_atoms": 0.83, "density_g_per_cm3": 11.75, "volume_Å3_per_atom": 16.31, "magnetic_order": "none", "formation_energy_with_spin_orbit_eV_per_atom": -0.34, "band_gap_with_spin_orbit_eV": 0.0, "states_at_fermi_level_with_spin_orbit_per_eV_per_atom": 0.36, "dimensions_of_bonding": 3, "is_polar": false, "nearest_neighbours_Å": {"Pd–As": 2.49, "Pd–Hg": 2.84}, "neighbours": {"Pd1": "4 Hg at 2.84 Å and 8 Pd at 2.88 Å [cuboctahedron]", "Pd2": "2 As at 2.49 Å (108° apart), 7 Pd (4 at 2.84, 2 at 2.88 and 1 at 2.94 Å) and 2 Hg at 2.88 Å", "Hg": "12 Pd (4 at 2.84 and 8 at 2.88 Å) [cuboctahedron]", "As": "8 Pd at 2.49 Å [AsPd₈ cube]"}, "lowest_mixture_of_other_formulas": [{"formula": "Pd3As", "space_group": "I-4", "share_of_atoms": 0.571, "formation_energy_eV_per_atom": -0.368, "structure_is_from": "the Materials Project"}, {"formula": "Pd2Hg", "space_group": "Pnma", "share_of_atoms": 0.429, "formation_energy_eV_per_atom": -0.203, "structure_is_by_analogy": true}], "energy_above_that_mixture_meV_per_atom": -36}, "structure": {"cell": {"a": 4.017, "c": 7.073}, "sites": [["Pd", "1a", 0, 0, 0], ["Pd", "4i", 0, 0.5, 0.292], ["Hg", "1c", 0.5, 0.5, 0], ["As", "1b", 0, 0, 0.5]], "relaxed_in": "r²SCAN", "before_relaxation": {"source": "a calculated one from the Materials Project", "space_group": "P4/mmm", "cell": {"a": 4.022, "c": 7.091}, "sites": [["Pd", "1a", 0, 0, 0], ["Pd", "4i", 0, 0.5, 0.2923], ["Hg", "1c", 0.5, 0.5, 0], ["As", "1b", 0, 0, 0.5]]}}, "notes_on_the_results": {"notes": ["The formation energy is relative to fcc Pd (ferromagnetic in r²SCAN, unlike the real metal; the moments lower it by about 10 meV per atom), solid Hg and black As (not its usual form).", "The relaxed crystal is itself among the listed phases, one from the Materials Project, and the Materials Project or the COD lists a sample in its space group.", "No lower state came from starting with parallel spins."]}, "run_times": {"relaxation_and_ground_state": ["r²SCAN single point, 5 runs (7 atoms): from 7 s (72 k-points, spin-polarised) to 14 s (720 k-points) on 4 vCPUs (AMD EPYC), summing to 51 s.", "r²SCAN relaxation (7 atoms, 384 k-points, 4 steps): 14 s on 4 vCPUs (AMD EPYC).", "r²SCAN single point with band energies (7 atoms, 384 k-points, bands at 175 k-points): 18 s on 4 vCPUs (AMD EPYC).", "r²SCAN single point with density of states (7 atoms, 196 k-points, 1,568-point k-mesh for the density of states): 11 s on 4 vCPUs (AMD EPYC).", "r²SCAN+SOC single point with density of states (7 atoms, 196 k-points, 1,568-point k-mesh for the density of states): 16 s on 16 vCPUs (AMD EPYC).", "Together these used 11 vCPU-minutes."]}}